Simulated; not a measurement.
{"formula": "CaMgGe", "space_group": "Pnma", "property": "point defect", "of": {"defect": "Ca on Mg's site"}, "method": {"name": "HSE06 supercell at one k-point, with the atoms held where r²SCAN left them after a search in PBEsol, and corrected for its size", "program": "VASP 6.6.1, with our DFT code for the band gap and the permittivities, and pydefect 0.10.1 for the correction", "known_error": "This sort of defect wasn't checked systematically, but donors' levels deeper than 0.1 eV were 0.3 eV from measured ones on average, and anion vacancies' 0.5 eV."}, "notes": ["Charges from +2 to −2 were calculated, in a supercell of 48 atoms whose images lie 11.2 Å apart. There, at one mean-value k-point, away from Γ, VASP relaxed 13 defect structures with PBEsol, and then, with r²SCAN, the best at each charge that the defect held. A relaxation stops, often at its first step in the second functional, once it is predicted to gain under 4 meV more in the first or 8 meV in the second, and that gain is counted. One that runs out of steps may have up to 50 meV left. The size correction (after Kumagai and Oba) uses a static permittivity of 24 to 28 by axis, from our DFT code's perturbation theory with r²SCAN. That functional gives this crystal a direct gap of only 0.28 eV, so the permittivity is a rough one, from a coarse k-mesh that avoids the points of high symmetry.", "VASP then ran HSE06 on one of the defect's structures and on the perfect cell, with the atoms held. Those are the states that were stable in r²SCAN or might become so, and the hybrid hasn't tested any other charge. The valence-band top is the perfect cell's highest level, moved by r²SCAN's step from its k-point to the true top, and the gap of 0.3 eV is HSE06's by our DFT code.", "An electron that might trap itself beside it wasn't sought. Only the nearest neighbours are listed, so longer bonds may be left out."], "caution": "The crystal's structure or ground state is in some doubt; see the notes after the results.", "structure": {"cell": {"a": 7.5, "b": 4.439, "c": 8.33}, "sites": [["Ca", "4c", 0.0197, 0.25, 0.1805], ["Mg", "4c", 0.1428, 0.25, 0.5634], ["Ge", "4c", 0.2691, 0.25, 0.8856]], "relaxed_in": "r²SCAN", "starting_structure": "a calculated one from the Materials Project"}, "values": {"host_band_gap_eV": 0.29, "stable_charges": [0], "transition_levels": []}, "ground_state": {"method": "r²SCAN", "program": "our DFT code", "energy_above_hull_meV_per_atom": 0, "magnetic_order": "none"}, "notes_on_the_results": {"notes": ["The defect is neutral at every Fermi level, with no level found in the gap. No positive state was found to be stable in the gap. No negative state was found to be stable in the gap.", "Counting from the valence-band top, the study from r²SCAN's energies, in the same gap, has no level in the gap.", "At a charge of 0, it has 4 Ge at 2.85 to 2.93 Å, 2 Mg at 3.32 to 3.34 Å and 3 Ca at 3.37 to 3.43 Å, where Mg had 4 Ge at 2.75 to 2.85 Å, 2 Mg at 3.26 Å and 3 Ca at 3.31 Å.", "The remaining notes are on the crystal's structure and ground state.", "Learned potentials relaxed some other structures of this formula and put them higher, and DFT didn't calculate them, so one may still be lower.", "In r²SCAN, a gap as narrow as this crystal's is often half the real one, or less."]}, "run_times": {"this_property": ["Our DFT code, r²SCAN single point (12 atoms, 45 k-points): 7 s on 4 vCPUs (AMD EPYC).", "Our DFT code, HSE06 single point with band energies, 2 runs (12 atoms, 54 k-points, bands at 4 k-points): 96 s to 2.0 min each on 16 vCPUs (AMD EPYC).", "Our DFT code, r²SCAN single point with band energies (12 atoms, 72 k-points, bands at 4 k-points): 12 s on 4 vCPUs (AMD EPYC).", "Our DFT code, r²SCAN DFPT permittivity and Born charges with their ground state (12 atoms, 45 k-points): 3.3 min on 16 vCPUs (AMD EPYC).", "Our DFT code, r²SCAN DFPT Γ-point phonons with their ground state (12 atoms, 45 k-points): 9.2 min on 16 vCPUs (AMD EPYC).", "pydefect, finite-size charge corrections, 12 runs: 2 to 3 s each on 4 vCPUs (AMD EPYC), summing to 28 s.", "Its runs, timed or not, include those on the perfect crystal, and the semilocal search for the defect's structures."]}}